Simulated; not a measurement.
{"formula": "CaFeOSe", "space_group": "Cmc2_1", "property": "magnetic ground state among collinear orders", "method": {"name": "r²SCAN", "program": "dft", "known_error": "On insulators without a U in our tests, it told rightly whether a magnet has a net moment or is an antiferromagnet in 124 of 135, missed measured ordered moments by 0.4 μB on average, and gave an order to 9 of 22 that really have none. Its competing phases and elements may have used one too. Put on one zero, their energies agreed within 0.13 meV per atom in nine of ten, but about one magnetic run in fifty ended in another state."}, "notes": ["The moments are spins alone, and a site's is that within a sphere whose radius is about 0.4 of its atom's shortest bond.", "r²SCAN puts the magnetic metals Cr, Fe and Co too low in energy beside many of their compounds, so this crystal's energy above the hull may be too high."], "caution": "Some of these results are doubtful; see the notes after them.", "structure": {"cell": {"a": 3.907, "b": 13.053, "c": 5.897}, "sites": [["Ca", "4a", 0, 0.168, 0], ["Fe", "4a", 0, 0.4571, 0.1395], ["O", "4a", 0, 0.4253, 0.4539], ["Se", "4a", 0, 0.1532, 0.4969]], "relaxed_in": "r²SCAN", "starting_structure": "a calculated one from the Open Quantum Materials Database"}, "values": {"magnetic_order": "antiferromagnetic", "kind_of_order_is_decided_in_this_method": true, "net_moment_μB_per_formula_unit": 0.0, "site_moments_μB": {"Fe": [3.03, -3.03], "Se": [0.07, -0.07]}, "list_of_orders": [{"order": "the ground state's order (spins opposed in all of the Fe–Fe pairs at 3.18 Å, none at 3.90 Å, all at 6.47 Å and none at 6.80 Å)", "energy_meV_per_magnetic_atom": -113}, {"order": "spins opposed in all of the Fe–Fe pairs at 3.18 Å, none at 3.90 Å, none at 6.47 Å and all at 6.80 Å", "energy_meV_per_magnetic_atom": -111}, {"order": "spins opposed in all of the Fe–Fe pairs at 3.18 Å, all at 3.90 Å, half at 6.47 Å and half at 6.80 Å", "energy_meV_per_magnetic_atom": -96}, {"order": "spins opposed in half of the Fe–Fe pairs at 3.18 Å, none at 3.90 Å, half at 6.47 Å and none at 6.80 Å", "energy_meV_per_magnetic_atom": -58}, {"order": "parallel spins", "energy_meV_per_magnetic_atom": 0}]}, "ground_state": {"method": "r²SCAN", "program": "dft", "energy_above_hull_meV_per_atom": 45}, "notes_on_the_results": {"notes": ["By their coarse meshes of k-points, the list's energies can be several meV off.", "Spins are opposed in all of the Fe–Fe pairs at 3.15 Å and in none at 3.91 Å. The spins form alternating (001) layers, 2.9 Å apart.", "This is the lowest state found from ten collinear starts. The list's distances and energies, per Fe, are from rougher runs with fewer k-points, on the structure relaxed from parallel spins. With the two compared states relaxed and with the full k-points, this state lies 122 meV per Fe below parallel spins. The list leaves out further states, from −57 up.", "Without a U, the gap in r²SCAN of a compound with moments on an open d shell can be several times too narrow."]}}